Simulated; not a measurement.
{"formula": "La2CoPtN", "space_group": "P4/mmm", "property": "magnetic ground state among collinear orders", "method": {"name": "r²SCAN", "program": "dft", "known_error": "On metals of V to Ni other than oxides and halides in our tests, it told rightly whether a magnet has a net moment or is an antiferromagnet in 82 of 96, made strong magnets' net moments 14% too large on average, and gave moments to 13 of 22 that have no magnetic order. Its competing phases and elements may have used any of our builds. Put on one zero, their energies agreed within 0.13 meV per atom in nine of ten, but about one magnetic run in fifty ended in another state."}, "notes": ["The moments are spins alone, and a site's is that within a sphere whose radius is about 0.4 of its atom's shortest bond.", "The values with spin–orbit coupling rest on a further run, with no atom moved and the spins started along c. All the others leave it out.", "Plain r²SCAN's moments in the antiferromagnetic metals that we tested were about right where the measured ones are large, but 1 to 2 μB too high where those are about 2 μB or less. Plain r²SCAN also gives moments, small or large, to many metals that have no magnetic order.", "r²SCAN puts the magnetic metals Cr, Fe and Co too low in energy beside many of their compounds, so this crystal's energy above the hull may be too high."], "caution": "Some of these results are doubtful; see the notes after them.", "structure": {"cell": {"a": 5.198, "c": 3.655}, "sites": [["La", "2e", 0, 0.5, 0.5], ["Co", "1a", 0, 0, 0], ["Pt", "1c", 0.5, 0.5, 0], ["N", "1b", 0, 0, 0.5]], "relaxed_in": "r²SCAN", "starting_structure": "a calculated one from the Alexandria database"}, "values": {"magnetic_order": "antiferromagnetic", "kind_of_order_is_decided_in_this_method": true, "net_moment_μB_per_formula_unit": 0.0, "site_moments_μB": {"La": [0.03, -0.03, 0.0], "Co": [1.46, -1.46], "N": [0.15, -0.15]}, "with_spin_orbit": {"sizes_of_spin_moments_μB": {"Co": 1.47}}, "without_it_on_the_same_k_points": {"sizes_of_spin_moments_μB": {"Co": 1.45}}, "list_of_orders": [{"order": "the ground state's order (spins opposed in none of the Co–Co pairs at 3.66 Å and half at 5.20 Å)", "energy_meV_per_magnetic_atom": -79}, {"order": "spins opposed in half of the Co–Co pairs at 3.66 Å and half at 5.20 Å", "energy_meV_per_magnetic_atom": -36}, {"order": "spins opposed in none of the Co–Co pairs at 3.66 Å and all at 5.20 Å", "energy_meV_per_magnetic_atom": -7.7}, {"order": "parallel spins", "energy_meV_per_magnetic_atom": 0}, {"order": "spins opposed in all of the Co–Co pairs at 3.66 Å and half at 5.20 Å (1.1 μB on Co)", "energy_meV_per_magnetic_atom": 36}]}, "ground_state": {"method": "r²SCAN", "program": "dft", "energy_above_hull_meV_per_atom": 135}, "notes_on_the_results": {"notes": ["By their coarse meshes of k-points, the list's energies can be several meV off.", "Spins are parallel out to 3.66 Å, and opposed in half of the Co–Co pairs at 5.20 Å and in half at 6.35 Å. The spins form alternating (100) layers, 5.2 Å apart. The pairs that N bridges at over 140° are Co–N–Co at 3.66 Å (180°), all parallel.", "This is the lowest state found from eight collinear starts. The list's distances and energies, per Co, are from rougher runs with fewer k-points, on the structure relaxed from parallel spins. With the full k-points, and relaxed only where that promised a gain, this state lies 77 meV per Co below parallel spins. Relaxing this order promised next to no gain, so its structure is the one to which the parallel start relaxed. The list leaves out further states, from +38 up."]}}